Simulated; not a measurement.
{"formula": "Tl2Ba2CaCu2O8", "space_group": "I4/mmm", "property": "sound speeds, the Debye temperature, and rough estimates of the thermal conductivity", "method": {"name": "Christoffel's equation for sound, starting from the crystal as relaxed in r²SCAN+U (U = 3 eV on Cu)", "program": "dft", "run_in": "r²SCAN+U", "by_quantity": ["Debye temperature, longitudinal speed of sound, transverse speed of sound: r²SCAN+U, from the elastic constants"], "in_general": "The elastic constants, from strained cells in the ground state's own method, give the speeds and the Debye temperature. Cahill's model gives the conductivity of a glass, and Slack's formula a rough one for the crystal, with no scattering calculated and the anharmonicity guessed from Poisson's ratio. In our test on 51 measured crystals, with r²SCAN's elastic constants, Slack's was typically off by a factor of 2.6, either way. The ground state's own program gives the stresses. Our own scripts fit the elastic constants to them, and apply the published formulas."}, "structure": {"cell": {"a": 3.863, "c": 29.902}, "sites": [["Tl", "4e", 0, 0, 0.2878], ["Ba", "4e", 0, 0, 0.1159], ["Ca", "2a", 0, 0, 0], ["Cu", "4e", 0, 0, 0.4496], ["O", "4e", 0, 0, 0.2197], ["O", "4e", 0, 0, 0.3541], ["O", "8g", 0, 0.5, 0.052]], "relaxed_in": "r²SCAN+U (U = 3 eV on Cu)", "starting_structure": "a calculated one from the Materials Project"}, "values": {"longitudinal_sound_speed_of_a_polycrystal_in_km/s": 4.73, "shear_sound_speed_of_a_polycrystal_in_km/s": 2.62, "Debye_mean_of_the_sound_speeds_in_km/s": 2.9, "highest_sound_speed_in_any_direction_in_km/s": 5.24, "lowest_sound_speed_in_any_direction_in_km/s": 2.33, "acoustic_impedance_of_a_polycrystal_in_MRayl": 34.5, "Debye_temperature_from_the_elastic_constants_in_K": 351, "least_lattice_thermal_conductivity_at_300_K_by_Cahill's_model_in_W/(m_K)": 0.84, "lattice_thermal_conductivity_at_300_K_by_Slack's_formula_in_W/(m_K)": 4.4}, "notes_on_the_results": {"notes": ["Sound, from the elastic constants by the DFT code's r²SCAN+U: in a polycrystal 4.73 km/s lengthwise and 2.62 in shear, from a bulk modulus of 96.5 GPa, a shear modulus of 50.0 GPa and a density of 7.28 g/cm³. Its acoustic impedance is 34.5 MRayl.", "The three waves' speeds in km/s are 5.02, 3.07 and 2.33 along a; 4.44, 2.33 and 2.33 along c. Over all directions they range from 2.33 to 5.24.", "Debye temperature: 351 K, from a mean speed of 2.90 km/s, which is over the single crystal's directions and weights the slowest waves most.", "Cahill's model gives 0.84 W/(m K) at 300 K for the conductivity that its lattice would have as a glass, which is roughly the least that it could have.", "Slack's formula gives 4.4 W/(m K) at 300 K, for 15 atoms in the primitive cell and a Grüneisen parameter of 1.65, which is only guessed from Poisson's ratio, 0.28. No scattering of phonons was calculated."]}, "run_times": {"this_calculation": ["r²SCAN+U relaxation in a fixed cell for the elastic constants, 6 runs (30 atoms, 9×9×9 k-mesh, spin-polarised, 7 steps): 8.2 to 26 min each on 32 vCPUs, summing to 79 min.", "r²SCAN+U relaxation in a fixed cell for the elastic constants (30 atoms, 9×9×9 k-mesh, spin-polarised, 5 steps): 5.7 min on 16 vCPUs (AMD EPYC).", "Together these used 44 vCPU-hours."]}}